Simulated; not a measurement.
{"formula": "ScSe2", "space_group": "P-1", "property": "dielectric response", "method": {"name": "r²SCAN perturbation theory for the field, and r²SCAN+rVV10 finite displacements for the vibrations, at 0 K", "program": "dft", "known_error": "In our tests against measurements, in r²SCAN, electronic permittivities over 5, in transition metals' compounds, were typically 16% too high (12 crystals), and static ones under 20 in those compounds were 13% off (10, mostly measured at room temperature)."}, "notes": ["In our tests on crystals that have gaps under 1.5 eV and no Pb or Bi, the electronic permittivity was up to 40% off.", "The indices and the reflectance, at normal incidence, hold well below the gap and above the vibrations, and the polarisability is by Clausius and Mossotti's relation. A single permittivity is a mean over directions, and the single index and the reflectance follow from the mean electronic permittivity. The principal indices are listed lowest first, and the birefringence is their spread.", "Tensors have x along a and y in the plane of a and b, and a Born tensor is that of the atom at its site's listed position, with a row for each direction of the field. An element's sites are numbered in the structure's order.", "The listed frequencies are harmonic, at Γ and transverse, with each degenerate set given once. Stability away from Γ wasn't calculated.", "The remaining notes are on the crystal's structure and ground state.", "The gap in r²SCAN+rVV10 is typically 20 to 30% too narrow, by our tests."], "values": {"static_permittivity": 15.6, "electronic_permittivity": 8.74, "ionic_permittivity": 6.88, "refractive_index": 2.96, "principal_refractive_indices": [2.622, 2.796, 3.395], "birefringence": 0.772, "reflectance_below_the_gap": 0.244, "electronic_polarisability_Å3_per_formula_unit": 13.0, "static_permittivity_tensor": [[16.3, 1.6, -1.1], [1.6, 13.1, -1.0], [-1.1, -1.0, 17.5]], "electronic_permittivity_tensor": [[8.04, 1.41, -0.83], [1.41, 8.85, -1.72], [-0.83, -1.72, 9.33]], "born_charges_e": [{"site": "Sc", "mean": 3.51, "tensor": [[4.2, 0.09, 0.33], [0.13, 2.14, 0.71], [0.32, 0.77, 4.19]]}, {"site": "Se1", "mean": -2.57, "tensor": [[-2.52, -0.48, 0.24], [-0.32, -2.38, 0.54], [0.25, 0.55, -2.82]]}, {"site": "Se2", "mean": -0.94, "tensor": [[-1.68, 0.38, -0.57], [0.18, 0.24, -1.24], [-0.57, -1.32, -1.37]]}], "infrared_active_frequencies_cm-1": [95, 113, 165, 197, 227, 267], "permittivity_that_each_adds": [0.88, 0.29, 0.2, 2.45, 2.58, 0.49], "other_optical_frequencies_cm-1": [77, 94, 137, 155, 165, 196, 205, 211, 305], "highest_polar_longitudinal_frequency_cm-1": 322}, "structure": {"cell": {"a": 3.852, "b": 5.966, "c": 7.122, "alpha": 69.81, "beta": 82.59, "gamma": 81.03}, "sites": [["Sc", "2i", 0.1973, 0.4657, 0.2272], ["Se", "2i", 0.2119, 0.7845, 0.8686], ["Se", "2i", 0.4061, 0.3044, 0.614]], "relaxed_in": "r²SCAN+rVV10", "starting_structure": "a calculated one from the Alexandria database"}, "ground_state": {"method": "r²SCAN+rVV10", "program": "dft", "energy_above_hull_meV_per_atom": 107, "magnetic_order": "none"}, "notes_on_the_results": {"notes": ["Light that passes straight through the layers has indices of 2.785 and 2.829, which differ by 0.043.", "For a field straight across the layers the static permittivity is 14.2. Of the 6.88 that the ions add to the mean permittivity, 2.58 comes from the vibration at 227 cm⁻¹ (kinetic energy 77% Sc and 23% Se), 2.45 from that at 197 cm⁻¹ (67% Sc and 33% Se) and 0.88 from that at 95 cm⁻¹ (90% Se). The polar vibrations' mean frequency, weighted by what each adds and taken over inverse squares, is 167 cm⁻¹.", "The lowest optical vibration's kinetic energy is 66% Se and 34% Sc, and the highest one's 79% Sc and 21% Se.", "The structure's symmetry forbids piezoelectricity.", "The remaining notes are on the crystal's structure and ground state.", "Another structure of this formula, one from Alexandria in space group C2/m, lies 53 meV per atom below the crystal."]}, "run_times": {"this_property": ["r²SCAN+rVV10 finite-difference Γ-point phonons with their ground state (6 atoms, 112 k-points): 70 s on 16 vCPUs (Intel Xeon).", "r²SCAN DFPT permittivity and Born charges with their ground state (6 atoms, 112 k-points, further k-points of its own for the field's response): 89 s on 16 vCPUs (Intel Xeon).", "Together these used 42 vCPU-minutes."]}}